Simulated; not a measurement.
{"formula": "CsCd(SCN)3", "space_group": "P2_1/c", "property": "band gap", "method": {"name": "HSE06, without phonons or spin–orbit coupling, but for the values that name the coupling", "program": "dft", "known_error": "In our tests on crystals other than halides to which it gave 4 to 6 eV, HSE06 missed 14 measured band gaps by 0.4 eV on average, nearly always too narrow, and 28 edges of absorption by as much, either way."}, "values": {"band_gap_eV": 4.2, "gap_type": "direct", "valence_top_at": "Γ", "conduction_bottom_at": "Γ", "least_direct_gap_eV": 4.2, "band_gap_with_spin_orbit_eV": 4.2}, "structure": {"cell": {"a": 10.97, "b": 7.188, "c": 16.677, "beta": 131.17}, "sites": [["Cs", "4e", 0.1765, 0.0223, 0.6916], ["Cd", "2a", 0, 0, 0], ["Cd", "2d", 0.5, 0, 0.5], ["C", "4e", 0.1479, 0.5398, 0.7487], ["C", "4e", 0.2471, 0.221, 0.0015], ["C", "4e", 0.3225, 0.7201, 0.0908], ["N", "4e", 0.1174, 0.0334, 0.1745], ["N", "4e", 0.15, 0.2466, 0.5092], ["N", "4e", 0.1943, 0.7142, 0.546], ["S", "4e", 0.1905, 0.644, 0.8514], ["S", "4e", 0.3796, 0.1656, 0.9903], ["S", "4e", 0.5, 0.1225, 0.3415]], "relaxed_in": "r²SCAN", "starting_structure": "a measured one from the Crystallography Open Database"}, "ground_state": {"method": "r²SCAN", "program": "dft", "energy_above_hull_meV_per_atom": 199, "band_gap_eV": 3.51, "magnetic_order": "none"}, "notes_on_the_results": {"notes": ["Spin–orbit coupling doesn't change the gap in r²SCAN on this structure, and so is taken not to change HSE06's."]}, "run_times": {"this_property": ["HSE06 single point with band energies (44 atoms, 8 k-points, bands at 4 k-points): 47 s on 32 vCPUs (Intel Xeon).", "r²SCAN+SOC single point with band energies (44 atoms, 12 k-points, with a search for the band edges over many further k-points): 63 s on 16 vCPUs (Intel Xeon).", "Together these used 42 vCPU-minutes.", "Of these, the runs added for a study of the band edges with spin–orbit coupling (methods run: r²SCAN+SOC) used 17 vCPU-minutes.", "A calculation may also rest on runs that weren't added for it."]}}